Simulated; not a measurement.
{"formula": "Li4FeTeO6", "space_group": "C2", "property": "magnetic ordering temperature, exchange couplings and magnons", "method": {"name": "r²SCAN+U (U = 2.5 eV on Fe) fit to collinear orders' energies, with a classical Monte Carlo", "program": "The DFT code and UppASD 6.0.2", "known_error": "On oxides and fluorides with a U it was mostly too low, and came within a quarter of the measured ordering temperature for 7 of 9 in our first test but only 1 of 11 in a second, where it gave 0.1 to 2 times the measured one, and it was far too high for a ferromagnetic iodide."}, "notes": ["These values belong to the calculated collinear order, which may well not be the real one, and another order would have others.", "The couplings are from the energies of collinear orders, with the relaxed crystal held. 10 runs were made, in cells of up to 24 atoms. The k-meshes have 45 to 48 points.", "The model leaves out anisotropy, which can hold a collinear order against a small gain.", "The Curie–Weiss temperature is much rougher than an ordering temperature, and can have the wrong sign where couplings compete.", "A coupling's neighbours are the number of such pairs that an atom of its first site has, on average.", "With the same couplings, quantum spins S would have mean-field and Curie–Weiss temperatures (S + 1)/S times as large as these classical ones.", "With a U the couplings and magnons may still be too strong. Classical spins order too low, which can hide that in the temperature.", "The values leave out spin–orbit coupling.", "The remaining notes are on the crystal's structure and ground state.", "In our tests on oxides, the gap in r²SCAN with a U missed measured ones by 0.5 eV on average, and was about as often too wide as too narrow.", "r²SCAN+U can choose the wrong magnetic order, or give one to a crystal that really has none."], "caution": "Some of these results are doubtful; see the notes after them.", "values": {"curie_temperature_K": null, "mean_field_temperature_K": null, "curie_weiss_temperature_K": 1.4, "model_keeps_the_order": false, "magnon_bandwidth_meV": null, "mean_spins_with_what_they_induce_μB": {"Fe": 4.0}, "chief_couplings": [{"pair": "Fe–Fe", "distance_Å": 5.15, "neighbours": 2, "J_meV": 0.04}, {"pair": "Fe–Fe", "distance_Å": 5.21, "neighbours": 4, "J_meV": 0.12}, {"pair": "Fe–Fe", "distance_Å": 5.26, "neighbours": 2, "J_meV": 0.0}, {"pair": "Fe–Fe", "distance_Å": 5.89, "neighbours": 2, "J_meV": -0.08}, {"pair": "Fe–Fe", "distance_Å": 6.63, "neighbours": 4, "J_meV": -0.01}]}, "structure": {"cell": {"a": 5.258, "b": 8.999, "c": 5.153, "beta": 111.04}, "sites": [["Li", "2a", 0, 0, 0], ["Li", "2a", 0, 0.3272, 0], ["Li", "2a", 0, 0.6628, 0], ["Li", "2b", 0, 0.1625, 0.5], ["Fe", "2b", 0, 0.4949, 0.5], ["Te", "2b", 0, 0.8308, 0.5], ["O", "4c", 0.2278, 0.8305, 0.278], ["O", "4c", 0.2258, 0.6768, 0.7358], ["O", "4c", 0.2309, 0.9808, 0.7383]], "relaxed_in": "r²SCAN+U (U = 2.5 eV on Fe)", "starting_structure": "a calculated one from the Open Quantum Materials Database"}, "ground_state": {"method": "r²SCAN+U", "program": "dft", "energy_above_hull_meV_per_atom": 31, "magnetic_order": "ferromagnetic", "kind_of_order_is_decided_in_this_method": false}, "notes_on_the_results": {"notes": ["They are fitted to E = −Σ J e·e over pairs of unit vectors, so a positive J favours parallel spins. There are 5 couplings, out to 6.6 Å, which take in those of longer bonds. They have as many terms as there are energies, so nothing tests the fit. One of the orders lies 0.13 meV per spin below the calculated order.", "All of one atom's couplings add up to: Fe +0.35 meV.", "Cooled in UppASD, the model ends in another collinear order, 0.13 meV per spin below this order. That gain is 42.4% of the cooled state's energy. In that state the Fe–Fe pairs at 5.15 Å that are parallel in this order have a mean cosine of −1.00, and the Fe–Fe pairs at 5.89 Å that are parallel in this order have a mean cosine of −1.00.", "In a classical Monte Carlo (UppASD) the cooled state orders at 1.6 K, against 2.3 K in mean field. Since that state isn't the collinear order that was calculated, neither of its temperatures is given as a value.", "The remaining notes are on the crystal's structure and ground state.", "The magnetic order is undecided, since the lowest states are too close to rank with confidence.", "The gap depends on the order: in r²SCAN+U and on the same k-points, another state, with opposed spins and no net moment, has a gap that is 0.10 eV wider."]}, "run_times": {"this_property": ["r²SCAN+U single point, 6 runs (24 atoms, spin-polarised): from 45 s to 64 s (both of those: 48 k-points) on 4 vCPUs (Intel Xeon), summing to 5.4 min.", "r²SCAN+U single point, 4 runs (24 atoms, 48 k-points, spin-polarised): 20 to 25 s each on 16 vCPUs (Intel Xeon), summing to 91 s.", "UppASD, classical Heisenberg Monte Carlo temperature scan with the model's ground state (1 spin and 7 couplings per cell, supercells of some thousands of spins): 27 s on 16 vCPUs (Intel Xeon).", "Together these used 53 vCPU-minutes."]}}